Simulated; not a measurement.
{"film": "amorphous In–Ga–Zn oxide (In:Ga:Zn = 3:2:1)", "defect": "one added H", "method": "Plane-wave PAW DFT in VASP 6.6.1, with the potentials In_d, Ga_d_GW, Zn, O and H, at 450 eV, in a periodic amorphous cell of about 72 metal atoms, made self-consistent at the one k-point (¼, ¼, ¼). Each run begins with a rough one in PBEsol, which in a charged cell gives a BRMIX warning, as it starts from neutral atoms. Every run is a single point at a structure that r²SCAN relaxed in our DFT code, in a cell that a learned potential had quenched. A defect's structure is a minimum from a search about one site. It needn't be the lowest there, nor its charge the stable one. The cell has one defect for about 100 O, and a uniform background cancels any charge. Its O are matched to the perfect film's by the least movement, which also names any vacant site, and a distance from the defect is from the nearest of that site and its H. r²SCAN and LAK are meta-GGAs, and HSE06 is a screened hybrid. A quadrupole coupling, as NMR sees it, is C_Q = eQV_zz/h, where V_zz is the largest principal value in size of the electric field gradient at the nucleus, with the atoms at rest and no spin. η is that tensor's asymmetry, from 0 to 1, and near 1 the sign of C_Q means little. Q is 2.85783 for ²H, −25.58 for ¹⁷O, 772 for ¹¹⁵In, 107 for ⁷¹Ga and 122 for ⁶⁷Zn, in mb (Pyykkö, Mol. Phys. 116, 1328, 2018), the last good to 8%. The cores are frozen, so their polarisation is left out. The atoms described are any H, any hydroxyl's O, the nearest metal to any H on metal and, where electrons are trapped, the nearby metal or pair of metals whose spheres gain most s electrons in r²SCAN. Beside an H, those must also match the metals that hold the electrons in our DFT code. If that leaves no O or no metal, the most changed one is added, which is that within 4 Å whose 1s level the defect moves most, up or down. In, Ga and Zn count as bonded to O within 2.65, 2.35 and 2.5 Å, and to H within 2.45, 2.2 and 2.25, and H to O within 1.3.", "film's_making": "The film is modelled by 8 cubic, periodic and stoichiometric cells of 174 atoms, with no surface and no hydrogen of their own. A learned potential cooled each from a melt, at 10 K/ps from 1,900 to 700 K, at no pressure. r²SCAN relaxed the cells to zero pressure, though a cube keeps a shear stress of about 1 GPa, and aged them: it put a vacancy (neutral, and +2) or a proton at each O, or a hydride beside each metal atom, relaxed, undid that and relaxed again, and kept any form that was over 0.04 eV lower with no O–O or metal–metal bond. A wider search can still find lower ones. A sputtered or ALD film isn't made so, and its structure may differ.", "known_errors": "Against PySCF's r²SCAN with all electrons in 11 small molecules, the gradients at In, Ga and Zn were on average 10 to 12% too small with the usual potentials, and 2 to 4% with semicore ones, which free the next s and p shells. With either they were about 4% too small at O, and 3% too large at H. In four cells of amorphous InGaZnO₄, semicore potentials raised In's by 10%, Ga's by 9% and Zn's by 4%. No value here is corrected for that. In five defects' cells with the usual potentials, a cutoff of 600 eV or four k-points moved an element's in r²SCAN by under 1% on average. No larger cell was tried, and no second code has repeated a film.", "lab_check": "Against seven measured couplings of Zn, Ga and O in crystalline oxides and hydroxides, r²SCAN's median miss was 20%, which misses our bar of 15%, LAK's 20% and HSE06's 18%. r²SCAN's were 20 to 26% too small at three Ga, 43% at the one Zn, and up to 17% too large at three O. With semicore potentials, which we tried afterwards, its median miss was 18%. We found none at In or H, or in a film.", "series": "Quadrupole couplings: added H atoms in amorphous In–Ga–Zn oxide (In:Ga:Zn = 3:2:1)", "cell": {"name": "cell 7, site 76", "atoms_with_no_defect": "In36 Ga24 Zn12 O102", "side_Å": 13.07, "film's_density_g/cm³": 6.15}, "charge": "−1", "hydrogen_is": "H on metal", "atoms_within_4_Å_of_the_defect_or_described_below,_by_their_numbers_in_this_cell,_xyz_in_Å": "H 174: 0.00 0.00 0.00; In 31: 1.29 -0.59 1.04; In 14: -2.13 0.59 -0.31; O 76: -1.65 1.07 1.66; O 99: -1.66 -0.92 -1.76; O 172: 2.41 -0.89 -0.98; Ga 40: 2.71 0.98 -0.92; O 107: 2.77 1.06 0.97; O 84: -1.38 2.72 -0.86; O 82: 1.22 0.33 2.96; O 132: 1.18 -2.57 1.67; O 168: 1.73 1.87 -2.14; O 133: -1.87 -2.36 1.53; Zn 63: 1.68 -2.62 -1.76; O 94: 0.69 3.28 1.36; In 34: -1.39 3.18 1.42; O 148: -3.67 -0.86 0.20; In 4: -2.57 -2.74 -0.42; In 9: 0.31 3.35 -1.84; Ga 37: -0.50 -2.86 2.59; In 25: 1.93 2.27 2.63", "about_this_form": ["This form came from a search for H on metal, which usually isn't the lowest at this charge: in r²SCAN a hydroxyl beside a metal–metal bond is often lower.", "The film doesn't go back once this defect is undone, so its changes include a lasting rearrangement."], "nuclei": [{"nucleus": "²H of atom 174", "is": "an H on metal", "neighbours_(and_how_many_O_each_metal_has)": "In at 1.76 Å (4 O), In at 2.23 Å (5 O); nearest O at 2.57 and 2.59 Å", "C_Q_MHz": {"r²SCAN": 0.068, "LAK": 0.071, "HSE06": 0.069}, "η": {"r²SCAN": 0.09, "LAK": 0.09, "HSE06": 0.09}}, {"nucleus": "¹⁷O of atom 76", "is": "the most changed O within 4 Å", "neighbours_(and_how_many_O_each_metal_has)": "In at 2.09 Å (5 O), In at 2.10 Å (5 O), In at 2.14 Å (6 O)", "from_the_defect_Å": 2.57, "in_the_perfect_film": "In at 2.08 Å (6 O), In at 2.13 Å (5 O), In at 2.27 Å (6 O)", "moved_from_there_Å": 0.83, "in_the_perfect_film_in_r²SCAN": {"C_Q_MHz": 4.12, "η": 0.52}, "C_Q_MHz": {"r²SCAN": 4.22, "LAK": 3.92, "HSE06": -4.44}, "η": {"r²SCAN": 0.98, "LAK": 0.96, "HSE06": 0.99}}, {"nucleus": "¹¹⁵In of atom 31", "is": "the nearest metal to an H on metal", "neighbours": "O at 2.08, 2.14, 2.22 and 2.33 Å; H at 1.76 Å; nearest metal Ga at 2.88 Å", "from_the_defect_Å": 1.76, "in_the_perfect_film": "O at 2.08, 2.10, 2.13, 2.14 and 2.37 Å; nearest metal Ga at 2.93 Å", "moved_from_there_Å": 0.59, "in_the_perfect_film_in_r²SCAN": {"C_Q_MHz": 275, "η": 0.82}, "C_Q_MHz": {"r²SCAN": -227, "LAK": -224, "HSE06": -237}, "η": {"r²SCAN": 0.89, "LAK": 0.89, "HSE06": 0.89}}], "other_atoms_within_4_Å": {"columns": "the atom (and its neighbours), its distance from the defect in Å, C_Q in MHz in the perfect film in r²SCAN, the same here in r²SCAN, LAK and HSE06, and η here in r²SCAN", "rows": ["In 14 (5 O and 1 H, was 6 O) 2.23 -232 -233 -231 -248 0.30", "O 99 (In2Ga) 2.59 5.93 5.84 5.47 6.04 0.63", "O 172 (InGa2Zn, was InGaZn) 2.75 5.83 3.33 3.06 3.49 0.30", "Ga 40 (4 O) 3.02 18.8 -22.5 -22.5 -23.5 0.29", "O 107 (In3Ga) 3.12 3.70 -2.99 -2.93 -2.99 0.56", "O 84 (In4) 3.17 -2.95 -3.00 -2.70 -3.25 0.60", "O 82 (In2Ga) 3.22 5.06 5.24 4.82 5.52 0.20", "O 132 (In2Ga2) 3.29 3.42 3.31 3.12 3.47 0.60", "O 168 (InGaZn) 3.33 6.11 6.11 5.66 6.33 0.42", "O 133 (In2Ga) 3.38 -4.94 5.23 4.92 5.46 0.88", "Zn 63 (4 O) 3.57 13.4 20.9 21.1 21.1 0.71", "O 94 (In2Zn) 3.62 4.46 3.87 3.50 4.13 0.62", "In 34 (6 O) 3.75 224 294 292 308 0.25", "O 148 (In4) 3.77 -1.90 -2.01 -1.89 -2.10 0.62", "In 4 (6 O) 3.78 -324 -325 -322 -344 0.32", "In 9 (4 O) 3.84 -154 -176 -175 -186 0.17", "Ga 37 (4 O) 3.89 20.2 23.4 23.6 24.4 0.36", "In 25 (5 O) 3.98 129 162 161 174 0.55"]}, "run_times": ["r²SCAN ground state, with core levels and field gradients, in VASP, 2 runs (174 to 175 atoms): 1,096 to 1,101 s each on 16 vCPUs (AMD EPYC, Intel Xeon).", "LAK ground state, with core levels and field gradients, in VASP (175 atoms): 668 s on 16 vCPUs (Intel Xeon).", "HSE06 ground state, with core levels and field gradients, in VASP (175 atoms): 2,501 s on 16 vCPUs (Intel Xeon)."]}